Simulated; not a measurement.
{"formula": "InGa3N4", "space_group": "Cm", "property": "point defect", "of": {"defect": "Mg on Ga's site", "site": ["Ga", "2a", 0.7542, 0, 0.0913]}, "method": {"name": "r²SCAN supercell at one k-point, searched from several starting structures in PBEsol, relaxed in VASP, given its energies by single points in our DFT code, corrected for its size, and set against HSE06's band edges", "program": "VASP 6.6.1 for the supercells' structures, with our DFT code for their energies, our DFT code for the band edges and the permittivity, and pydefect 0.10.1 for the correction", "known_error": "Twenty-four acceptors' levels were 0.26 eV from measured ones on average, and mostly too deep; formation energies were 0.5 eV off for Schottky and Frenkel pairs, nearly all in halides, and a like calculation of neutral oxygen vacancies was 0.8 eV off. All those tests but the oxygen vacancies' had VASP's energies for the supercells, and not our DFT code's. The cells weren't relaxed again in our DFT code, which would usually change the energies only slightly."}, "notes": ["Only the nearest neighbours are listed, so longer bonds may be left out.", "The remaining notes are on the crystal's structure and ground state.", "The gap in r²SCAN is typically 20 to 30% too narrow, by our tests."], "caution": "Some of these results are doubtful; see the notes after them.", "values": {"host_band_gap_eV": 2.18, "stable_charges": [0, -1], "transition_levels": [{"charges": "0/-1", "above_valence_band_eV": 0.07, "below_conduction_band_eV": 2.11, "kind": "shallow acceptor"}], "formation_energy_with_fermi_level_at_valence_band_top_eV": {"0": 1.67, "-1": 1.75}, "formation_energy_with_fermi_level_in_mid_gap_eV": 0.65, "growth_for_these_energies": {"chemical_potentials_from_elements_at_0_K_eV": {"Mg": -1.4, "Ga": -1.11}, "in_equilibrium_with": ["the phases into which the crystal would decompose, in its place", "elemental In", "solid GaN from the Materials Project", "solid Mg₃N₂ from the Materials Project"]}}, "structure": {"cell": {"a": 12.063, "b": 3.266, "c": 5.681, "beta": 117.8}, "sites": [["In", "2a", 0, 0, 0], ["Ga", "2a", 0.2459, 0, 0.5812], ["Ga", "2a", 0.4981, 0, 0.5038], ["Ga", "2a", 0.7542, 0, 0.0913], ["N", "2a", 0.1994, 0, 0.1997], ["N", "2a", 0.4265, 0, 0.7427], ["N", "2a", 0.6864, 0, 0.6925], ["N", "2a", 0.9374, 0, 0.2919]], "relaxed_in": "r²SCAN", "starting_structure": "an ordered model of a disordered alloy, made by putting other elements into a structure from the Materials Project or the Crystallography Open Database and relaxing it with the learned potential PET-OMat"}, "ground_state": {"method": "r²SCAN", "program": "our DFT code", "energy_above_hull_meV_per_atom": 55, "magnetic_order": "none"}, "notes_on_the_results": {"notes": ["Charges from +1 to −1 were calculated, in a supercell of 72 atoms whose images lie 9.8 Å apart. There, at one mean-value k-point, away from Γ, VASP relaxed eight defect structures with PBEsol, and then, with r²SCAN, the best at each charge that the defect held. A relaxation stops, often at its first step in the second functional, once it is predicted to gain under 4 meV more in the first or 8 meV in the second, and that gain is counted. One that runs out of steps may have up to 50 meV left. The size correction (after Kumagai and Oba) uses a static permittivity of 10.6 to 11.5 by axis. Of three sites it is on the one that is lowest at a charge of −1, by 0.05 and 0.19 eV in PBEsol. Its other charges were started only there, and on another site its levels may differ.", "Aligned by the mean electrostatic potential, HSE06's valence-band top lies 0.54 eV below r²SCAN's, and its conduction-band bottom 0.25 eV above r²SCAN's, whose gap is 1.39 eV with the supercell's settings. Unless it is said below, a deep level stays put while those edges move, so its depth changes by that edge's shift.", "The formation energies and levels are from single points in our DFT code with r²SCAN, at the same k-point, on the structures that VASP relaxed: the perfect cell's and the defect's at a charge of −1. The elements' energies are our DFT code's too, as the chemical potentials are. The structures, the spins, the orbitals that decide which states count and the band masses are VASP's. So are r²SCAN's own gap and band edges above.", "The level (0/−1) is shallow: no deeper state of its hole was found by a search that began in PBEsol, and a hydrogen-like model with a calculated band mass of 0.63 free-electron masses binds it by roughly 0.073 eV.", "At a charge of −1, it has 4 N at 2.05 to 2.12 Å, where Ga had 4 N at 1.96 to 2.02 Å.", "By these energies the crystal can't form from N₂ at 1000 K and 1 bar (−1.03 eV for N), so, of the growths that its competing phases allow, the one that needs the least of that gas is taken, whether or not it is the best. These energies put the crystal 55 meV per atom above its competing phases of other formulas, so it is taken as level with them, which narrows the chemical potentials' range or fixes them.", "With the Fermi level less than 0.44 eV below the conduction-band bottom its energy is below zero, so it would form until it had pushed the Fermi level back. No growth is in equilibrium with so unstable a crystal. Its own atoms' chemical potentials are on average 0.06 eV higher than those that are used, and one element's may be several times that, which would shift the formation energies, but not the levels."]}, "run_times": {"this_property": ["Our DFT code, r²SCAN single point, 3 runs: from 4 s (8 atoms, 96 k-points) to 46 s (72 atoms, 1 k-point) on 4 vCPUs, summing to 78 s.", "Our DFT code, HSE06 single point with band energies (8 atoms, 225 k-points, bands at 1 k-point): 77 s on 16 vCPUs (AMD EPYC).", "Our DFT code, r²SCAN single point with band energies (8 atoms, 225 k-points, bands at 4 k-points): 9 s on 4 vCPUs (AMD EPYC).", "Our DFT code, r²SCAN DFPT Γ-point phonons, permittivity and Born charges with their ground state (8 atoms, 240 k-points, 1,080-point k-mesh for the density and further k-points of its own for the field's response): 61 s on 16 vCPUs (AMD EPYC).", "pydefect, finite-size charge corrections, 9 runs: 2 to 3 s each on 4 vCPUs, summing to 19 s.", "Its runs, timed or not, include those on the perfect crystal, and any on an element, but not those behind its hull of competing phases."]}}